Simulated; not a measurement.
{"formula": "Mg4Ir7As6", "space_group": "Im-3m", "property": "electron–phonon coupling and superconductivity", "method": {"name": "Harmonic phonons and their coupling to the electrons by linear response in r²SCAN, without spin–orbit coupling, and then the isotropic Eliashberg equations, with an assumed μ* of 0.13, the conventional value (arXiv:cond-mat/9604124), which we take at the phonons' root mean square energy", "program": "dft", "known_error": "In our tests on 39 superconductors it gave 0.3 to 5.5 times the measured transition temperature, and typically 1.3 times, on 20 its λ was typically 1.5 times the value inferred from experiment, and a few metals that hardly superconduct, or don't, got transitions of up to 12 K."}, "notes": ["The mesh of phonons stands for a supercell 14 Å wide. The electrons' smearing of 0.4 eV, with which the phonons were calculated, can hide a weak charge-density wave. For the sums over the Fermi surface, the phonons and their coupling were interpolated onto a much denser mesh.", "Spin–orbit coupling is left out, which may matter with Ir.", "Our own script gets the gap at 0 K, which is Δ and not 2Δ, from the isotropic transition by Mitrović's fit, the coherence length from that gap, and the penetration depth from λ and the plasma energy, as means over directions for a crystal without defects."], "structure": {"cell": {"a": 8.116}, "sites": [["Mg", "8c", 0.25, 0.25, 0.25], ["Ir", "2a", 0, 0, 0], ["Ir", "12d", 0.25, 0, 0.5], ["As", "12e", 0.3145, 0, 0]], "relaxed_in": "r²SCAN", "starting_structure": "a measured one from the Crystallography Open Database"}, "values": {"electron_phonon_coupling_lambda": 0.63, "lambda_by_the_element_that_moves": {"Mg": 0.07, "Ir": 0.44, "As": 0.12}, "three_lowest_branches_share_of_lambda_percent": 16, "most_strongly_coupled_share_of_the_zone_that_gives_half_of_lambda_percent": 43, "superconducting_temperature_K": 2.5, "superconducting_temperature_at_other_mu_star_K": {"0.10": 3.5, "0.16": 1.6}, "superconducting_temperature_anisotropic_K": 2.4, "superconducting_temperature_by_mcmillans_formula_K": 2.8, "superconducting_temperature_by_allen_and_dynes_formula_K": 2.8, "superconducting_gap_meV": 0.38, "gap_spread_percent": 21, "london_penetration_depth_nm": 94, "coherence_length_nm": 120, "sommerfeld_coefficient_with_phonon_enhancement_mJ_per_K2_per_mol_of_formula_units": 23, "states_of_both_spins_at_fermi_level_per_eV_per_atom": 0.35, "plasma_energy_eV": 2.7, "root_mean_square_fermi_speed_1e6_m_per_s": 0.35, "coupling_weighted_logarithmic_mean_phonon_energy_meV": 12, "coupling_weighted_root_mean_square_phonon_energy_meV": 15, "lambda_times_mean_square_phonon_energy_meV2": 150, "phonon_energy_below_which_half_of_lambda_lies_meV": 13, "highest_phonon_energy_meV": 37}, "ground_state": {"method": "r²SCAN", "program": "dft", "energy_above_hull_meV_per_atom": 6, "magnetic_order": "none"}, "notes_on_the_results": {"notes": ["The anisotropic transition temperature is from equations that let the gap vary over the Fermi surface, and follow the density of states away from the Fermi level. At a quarter of that temperature, the middle 90% of the states at the Fermi level have gaps of 0.34 to 0.42 meV, a spread of 21% of their mean.", "With an eighth of the points on the mesh for the Fermi surface, λ comes out within 1%, and the transition within 0.1 K. The density of states on the mesh for the Fermi surface is 3% above the converged one, so λ is probably about as much too high. The figure that is given for the states at the Fermi level is the converged one, and not the mesh's. The phonons' own mesh wasn't refined."]}, "run_times": {"this_property": ["r²SCAN single point, 2 runs (17 atoms): 9 s (32 k-points) and 18 s (7×7×7 k-mesh) on 4 vCPUs (AMD EPYC).", "r²SCAN relaxation (17 atoms, 6×6×6 k-mesh, 2 steps): 8 s on 16 vCPUs (AMD EPYC).", "r²SCAN DFPT electron–phonon coupling with its ground state, Boltzmann resistivity and Eliashberg equations (17 atoms, 4×4×4 k-mesh, 2×2×2 q-mesh, 12×12×12 fine k- and q-mesh): 14 min on 60 vCPUs (Intel Xeon).", "Together these used 14 vCPU-hours."]}}